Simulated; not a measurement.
{"material": "amorphous SiO₂/largely crystalline HfO₂ with an oxide layer of 50% Ge and 50% In", "family": "dipole layers between amorphous silica and largely crystalline hafnia", "design": {"dopant": "In", "codopant": "Ge", "share": 50}, "added_cations_1e14_per_cm2": {"Ge": 3.63, "In": 3.63}, "method": "Learned potentials made this structure. NEP89 quenched the two films, and PET-MAD relaxed them, and then, with every mass set to 25 u, melted the middle of the stack at 5000 K, held it at 3200 K for 4.5 ps, cooled it to 1400 K in 9 ps and then to 100 K, and relaxed it. r²SCAN at 500 eV (PAW, Γ point, dipole correction) then relaxed it for up to 12 steps, towards 0.12 eV/Å. Atoms tagged 0 stayed where the potentials put them, and those tagged 2 moved as one body. The undoped stacks' and crystalline oxides' values were calculated beforehand in the DFT code, with the same PAW files. A threshold shift is the vacuum step of a blank, which is the same stack with a layer of HfO₂, less this stack's.", "check_against_measurements": "This method missed its check: for six elements, differences between mean shifts were 0.32 V off, where 0.25 was allowed and predicting no change gives 0.44. That supports a large change's direction, and not its size. The other quantities are unchecked. No measured shift was compared for Ge. No measured shift was compared for In.", "limits": "There is no silicon channel, gate metal or fixed charge, and the layer was put at the interface by hand. The potentials have no explicit long-range electrostatics. PET-MAD's energies favour large dipoles more than r²SCAN's do, so it probably exaggerates differences between layers. The slab's free faces can set its gap. The melt's height is fixed by an assumed volume for each oxide, which the added thickness mostly repeats.", "note": "This is one small glass. Its step scatters from glass to glass by 0.6 to 1.2 V, depending on the layer, so only the mean of many is a prediction. A state's shares are as the DFT code divides it among the atoms, and another division would give other shares.", "zero_of_the_shifts": "The blank only adds HfO₂ to HfO₂, which should shift nothing, yet its vacuum step lies 0.26 ± 0.05 V from that of the stack with no layer, for an unknown cause. So the zero of these shifts is unsure by about that much, and those from the blank were mostly more negative than the measured ones. This layer's mean shift is negative from the blank and positive from the stack with no layer, so the calculation doesn't show which way it moves a threshold.", "threshold_shift_of_all_cells_V": {"mean": -0.031, "standard_error": 0.067, "cells": 126, "mean_from_the_stack_with_no_layer": 0.234}, "r2SCAN": {"vacuum_step_hafnia_less_silica_eV": -0.133, "slab_gap_eV": 2.559, "highest_filled_state_shares": {"O": 0.96, "Si": 0.0, "Hf": 0.04, "Ge": 0.0, "In": 0.0}, "lowest_empty_state_shares": {"O": 0.55, "Si": 0.01, "Hf": 0.1, "Ge": 0.04, "In": 0.31}, "threshold_shift_V": -1.387, "largest_force_left_eV_per_angstrom": 0.115, "dopants": {"Ge": {"effective_coordination_number": 4.15, "oxygen_bond_angstrom": 1.769, "share_of_its_oxygens_on_Si": 0.0, "share_of_its_oxygens_on_Hf": 0.88}, "In": {"effective_coordination_number": 4.62, "oxygen_bond_angstrom": 2.135, "share_of_its_oxygens_on_Si": 0.12, "share_of_its_oxygens_on_Hf": 0.75}}, "Si_O_Si_bridges": 46, "oxygens_on_one_Si": 4, "O_O_bonds": 0}, "structure_from_the_learned_potentials": {"cell_angstrom": [10.5, 10.5, 29.0], "elements": "O Si O Si O O O Si O O Si Si O O Si Si O Si O Si O O O O O O Si O O Si Si O Si O O O O O O O O O Si O Si Si Si Si O O O O O O O O Si Si O O O O Si Si O O Si O O O O Si O O Hf O Hf O O O O O O O Hf Hf O Hf O O O O O O O O O O O Hf O Hf O O O Hf Hf O Hf O Hf O O O O Hf O O O O O Hf Hf Hf O Hf O Hf O O O O O Hf Hf O Hf Hf Hf O Hf O Hf O O O O Ge Ge O O O O In In O O O Ge In O O O O In Ge", "tags": "1001101011100111000101100011100111001000000110010111100010001011001111101211211111111112221221112222222121112221222121212221111122212112222111221111111111111111111111", "positions_angstrom": [[8.705, 1.474, 10.49], [8.084, 5.656, 6.507], [2.458, 1.23, 7.704], [0.928, 1.594, 11.85], [3.987, 6.058, 9.82], [4.621, 7.228, 5.412], [2.541, 3.121, 9.737], [8.967, 0.831, 7.092], [3.987, 7.241, 12.128], [5.673, 7.999, 10.245], [3.07, 3.441, 11.242], [7.81, 8.662, 6.709], [7.625, 8.585, 8.342], [8.454, 6.404, 10.657], [3.068, 6.361, 11.139], [6.488, 9.074, 9.38], [8.011, 5.58, 8.136], [2.859, 3.557, 5.674], [8.404, 7.239, 6.18], [8.168, 6.607, 12.256], [5.014, 1.647, 7.15], [8.91, 7.927, 12.731], [0.56, 0.461, 12.976], [6.356, 9.006, 6.077], [0.539, 3.223, 7.872], [4.599, 8.04, 7.876], [6.016, 2.554, 11.201], [9.335, 4.124, 9.874], [6.237, 0.142, 14.592], [5.016, 5.669, 5.826], [3.93, 6.607, 8.302], [8.144, 0.069, 12.752], [1.231, 7.385, 9.114], [2.597, 4.921, 11.715], [9.648, 1.973, 6.143], [4.716, 5.544, 7.404], [1.096, 0.885, 10.364], [10.43, 6.488, 8.86], [6.643, 5.344, 5.742], [5.637, 10.237, 8.666], [2.336, 6.854, 8.06], [2.965, 3.714, 7.286], [6.07, 1.26, 8.297], [7.415, 3.347, 11.533], [5.476, 7.813, 11.857], [10.417, 3.417, 6.353], [4.815, 8.59, 6.346], [8.532, 0.023, 11.174], [9.85, 0.458, 8.386], [7.258, 9.87, 10.53], [5.87, 1.296, 12.228], [10.285, 2.785, 11.884], [1.774, 7.21, 10.639], [3.967, 4.629, 5.08], [7.546, 1.38, 7.65], [0.984, 8.976, 8.952], [6.523, 0.022, 13.021], [3.644, 0.997, 6.561], [3.87, 9.921, 6.131], [9.304, 4.615, 6.123], [4.676, 3.424, 11.421], [1.226, 3.705, 5.371], [9.078, 5.666, 9.373], [8.934, 3.015, 10.975], [8.76, 9.914, 6.304], [3.258, 1.998, 5.315], [0.238, 10.269, 9.536], [5.639, 9.238, 12.593], [5.992, 2.156, 9.631], [6.869, 4.397, 16.082], [9.838, 9.646, 10.785], [2.073, 2.758, 8.238], [5.126, 6.475, 15.813], [3.248, 9.13, 22.099], [8.786, 4.273, 14.791], [1.09, 1.1, 16.627], [1.496, 8.015, 22.384], [3.11, 8.008, 17.376], [9.824, 0.485, 19.249], [8.991, 5.261, 16.691], [4.234, 0.497, 17.049], [8.549, 7.71, 15.81], [3.053, 9.999, 19.011], [2.901, 10.038, 15.034], [3.164, 7.908, 19.421], [2.268, 9.889, 16.909], [1.374, 8.149, 20.265], [10.247, 0.102, 23.487], [8.495, 4.2, 23.913], [4.994, 4.2, 23.92], [8.699, 0.206, 16.317], [8.498, 1.394, 23.862], [1.498, 9.454, 23.911], [6.15, 8.325, 17.399], [8.488, 5.311, 13.174], [2.735, 2.208, 18.605], [10.246, 9.13, 22.098], [8.495, 9.452, 23.913], [4.996, 6.643, 23.863], [3.248, 5.35, 23.489], [10.243, 1.353, 21.902], [3.248, 0.099, 23.49], [1.493, 6.644, 23.856], [4.778, 2.749, 20.131], [1.492, 1.396, 23.859], [10.124, 8.974, 19.528], [6.915, 6.75, 16.546], [1.408, 3.591, 20.355], [6.746, 0.1, 23.489], [3.249, 3.88, 22.098], [8.495, 2.764, 22.387], [8.774, 4.124, 20.098], [6.742, 3.881, 22.1], [3.248, 1.353, 21.907], [4.997, 9.451, 23.916], [10.438, 5.044, 20.236], [6.741, 6.604, 21.907], [4.987, 8.05, 20.188], [6.744, 9.132, 22.097], [3.046, 5.904, 18.923], [10.246, 6.602, 21.903], [8.495, 8.015, 22.387], [6.745, 5.349, 23.491], [4.467, 0.709, 15.149], [7.014, 6.162, 18.475], [6.756, 8.269, 19.238], [4.662, 2.667, 15.207], [8.045, 0.737, 18.144], [1.499, 4.202, 23.913], [3.248, 6.603, 21.905], [5.0, 1.394, 23.865], [8.982, 2.508, 17.858], [8.498, 6.641, 23.857], [3.272, 3.891, 19.488], [3.484, 6.064, 16.699], [10.247, 3.878, 22.098], [4.996, 8.013, 22.388], [1.498, 2.764, 22.386], [10.247, 5.35, 23.486], [8.497, 9.106, 18.153], [4.481, 0.956, 19.016], [6.29, 2.348, 17.771], [4.995, 2.763, 22.39], [6.745, 1.355, 21.905], [4.321, 4.296, 17.528], [1.315, 7.033, 13.381], [6.558, 6.784, 12.424], [9.426, 9.053, 16.466], [5.48, 3.387, 16.538], [0.239, 4.486, 14.664], [8.502, 8.143, 20.343], [10.163, 6.637, 18.879], [0.104, 9.432, 15.119], [7.771, 4.173, 18.291], [10.243, 1.036, 14.967], [8.869, 2.413, 14.501], [6.33, 10.472, 19.139], [0.64, 4.382, 18.222], [1.364, 5.786, 14.551], [0.556, 2.17, 18.356], [1.164, 6.51, 16.287], [0.427, 8.986, 17.588], [2.354, 2.313, 12.188], [2.924, 5.215, 14.991], [0.184, 8.725, 13.179], [0.011, 5.794, 17.373]]}, "structure_after_r2SCAN": {"cell_angstrom": [10.5, 10.5, 29.0], "elements": "O Si O Si O O O Si O O Si Si O O Si Si O Si O Si O O O O O O Si O O Si Si O Si O O O O O O O O O Si O Si Si Si Si O O O O O O O O Si Si O O O O Si Si O O Si O O O O Si O O Hf O Hf O O O O O O O Hf Hf O Hf O O O O O O O O O O O Hf O Hf O O O Hf Hf O Hf O Hf O O O O Hf O O O O O Hf Hf Hf O Hf O Hf O O O O O Hf Hf O Hf Hf Hf O Hf O Hf O O O O Ge Ge O O O O In In O O O Ge In O O O O In Ge", "tags": "1001101011100111000101100011100111001000000110010111100010001011001111101211211111111112221221112222222121112221222121212221111122212112222111221111111111111111111111", "positions_angstrom": [[8.743, 1.543, 10.476], [8.084, 5.656, 6.507], [2.458, 1.23, 7.704], [0.952, 1.683, 11.8], [4.028, 6.092, 9.824], [4.621, 7.228, 5.412], [2.548, 3.174, 9.723], [8.967, 0.831, 7.092], [4.0, 7.318, 12.125], [5.71, 8.05, 10.279], [3.096, 3.504, 11.22], [7.81, 8.662, 6.709], [7.625, 8.585, 8.342], [8.485, 6.468, 10.674], [3.106, 6.413, 11.137], [6.516, 9.107, 9.395], [8.011, 5.58, 8.136], [2.859, 3.557, 5.674], [8.404, 7.239, 6.18], [8.184, 6.699, 12.273], [5.014, 1.647, 7.15], [8.827, 8.077, 12.739], [0.546, 0.631, 12.958], [6.356, 9.006, 6.077], [0.539, 3.223, 7.872], [4.599, 8.04, 7.876], [6.035, 2.594, 11.189], [9.32, 4.172, 9.853], [6.296, 0.313, 14.608], [5.016, 5.669, 5.826], [3.93, 6.607, 8.302], [8.165, 0.19, 12.743], [1.232, 7.385, 9.118], [2.643, 4.977, 11.723], [9.648, 1.973, 6.143], [4.716, 5.544, 7.404], [1.117, 0.935, 10.323], [10.43, 6.488, 8.86], [6.643, 5.344, 5.742], [5.637, 10.237, 8.666], [2.336, 6.854, 8.06], [2.965, 3.714, 7.286], [6.07, 1.26, 8.297], [7.429, 3.389, 11.533], [5.509, 7.857, 11.891], [10.417, 3.417, 6.353], [4.815, 8.59, 6.346], [8.552, 0.102, 11.168], [9.85, 0.458, 8.386], [7.293, 9.952, 10.501], [5.864, 1.342, 12.223], [10.336, 2.896, 11.824], [1.794, 7.213, 10.627], [3.967, 4.629, 5.08], [7.546, 1.38, 7.65], [0.984, 8.976, 8.952], [6.55, 0.097, 13.046], [3.644, 0.997, 6.561], [3.87, 9.921, 6.131], [9.304, 4.615, 6.123], [4.7, 3.475, 11.39], [1.226, 3.705, 5.371], [9.068, 5.71, 9.382], [8.95, 3.079, 10.973], [8.76, 9.914, 6.304], [3.258, 1.998, 5.315], [0.256, 10.287, 9.536], [5.734, 9.266, 12.642], [6.007, 2.168, 9.624], [7.055, 4.916, 16.21], [9.857, 9.714, 10.802], [2.073, 2.758, 8.238], [5.315, 7.046, 15.924], [3.506, 9.813, 22.225], [8.932, 4.661, 14.964], [1.283, 1.661, 16.68], [1.753, 8.699, 22.511], [3.302, 8.59, 17.463], [10.065, 1.088, 19.313], [9.153, 5.817, 16.833], [4.482, 1.084, 17.104], [8.708, 8.253, 15.926], [3.339, 10.6, 19.086], [3.045, 10.655, 15.146], [3.421, 8.512, 19.527], [2.522, 10.487, 17.062], [1.64, 8.793, 20.368], [10.504, 0.786, 23.614], [8.753, 4.884, 24.04], [5.252, 4.883, 24.047], [8.891, 0.743, 16.42], [8.755, 2.078, 23.988], [1.756, 10.138, 24.037], [6.359, 8.869, 17.565], [8.593, 5.464, 13.227], [2.94, 2.796, 18.701], [10.503, 9.814, 22.224], [8.752, 10.136, 24.039], [5.253, 7.326, 23.99], [3.505, 6.033, 23.616], [10.501, 2.036, 22.029], [3.506, 0.783, 23.616], [1.751, 7.327, 23.982], [5.021, 3.389, 20.202], [1.75, 2.079, 23.986], [10.384, 9.572, 19.631], [7.094, 7.311, 16.69], [1.677, 4.277, 20.494], [7.004, 0.784, 23.616], [3.506, 4.564, 22.225], [8.752, 3.448, 22.514], [9.027, 4.722, 20.224], [7.0, 4.564, 22.226], [3.505, 2.037, 22.034], [5.254, 10.134, 24.043], [10.68, 5.667, 20.362], [6.998, 7.287, 22.034], [5.224, 8.678, 20.321], [7.001, 9.815, 22.224], [3.311, 6.509, 19.012], [10.503, 7.286, 22.029], [8.752, 8.699, 22.513], [7.002, 6.032, 23.618], [4.669, 1.212, 15.197], [7.209, 6.725, 18.633], [6.999, 8.823, 19.404], [4.983, 3.168, 15.206], [8.262, 1.298, 18.237], [1.756, 4.885, 24.039], [3.505, 7.287, 22.032], [5.257, 2.077, 23.992], [9.135, 3.094, 17.935], [8.755, 7.325, 23.983], [3.494, 4.493, 19.567], [3.658, 6.65, 16.776], [10.505, 4.562, 22.224], [5.254, 8.696, 22.515], [1.755, 3.448, 22.512], [10.505, 6.033, 23.613], [8.724, 9.654, 18.278], [4.772, 1.592, 19.075], [6.407, 2.862, 17.866], [5.253, 3.446, 22.516], [7.002, 2.038, 22.032], [4.482, 4.846, 17.554], [1.273, 7.397, 13.438], [6.562, 6.778, 12.417], [9.606, 9.584, 16.604], [5.651, 3.915, 16.608], [0.383, 4.94, 14.871], [8.762, 8.789, 20.474], [10.403, 7.242, 18.988], [0.188, 9.856, 15.172], [7.956, 4.746, 18.452], [10.473, 1.447, 15.019], [9.088, 2.826, 14.593], [6.573, 11.05, 19.251], [0.848, 4.953, 18.333], [1.484, 6.254, 14.688], [0.75, 2.767, 18.385], [1.316, 7.062, 16.376], [0.651, 9.594, 17.677], [2.386, 2.372, 12.153], [3.091, 5.784, 15.069], [0.016, 9.0, 13.312], [0.178, 6.356, 17.487]]}, "run_times": ["melt and quench of 2 cells with the learned potential PET-MAD, 64 runs (166 atoms): 2,093 to 8,731 s each on 4 vCPUs (AMD EPYC, Intel Xeon).", "r²SCAN relaxation, 128 runs (166 atoms): 123 to 1,197 s each on 16 vCPUs (AMD EPYC, Intel Xeon).", "HSE06 single point, 4 runs (166 atoms): 577 to 977 s each on 16 vCPUs (AMD EPYC, Intel Xeon)."]}